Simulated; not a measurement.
{"formula": "Ca2LaAu3", "space_group": "P4/mmm", "property": "Mössbauer parameters", "of": {"nucleus": "197Au"}, "method": {"name": "r²SCAN", "program": "dft", "known_error": "Those of linear gold(I) were 11 to 38% too small, and those of square-planar gold(III) up to 1.9 mm/s off, most of all where the measured one is near zero."}, "notes": ["Spin–orbit coupling is left out, which can move the gradients at and beside Au. In our tests it moved some heavy elements' by next to nothing, and Bi's in Bi₂Se₃ by over half.", "The line was fitted to shifts from −1.47 to +2.45 mm/s, so one outside that range may be further off."], "caution": "Some of these results are doubtful; see the notes after them.", "values": {"sites": {"Au1": {"isomer_shift_mm_per_s": null, "quadrupole_splitting_mm_per_s": null}, "Au2": {"isomer_shift_mm_per_s": null, "quadrupole_splitting_mm_per_s": -0.2, "Vzz_1e21_V_per_m2": -1.93, "asymmetry": 0, "Vzz_axis": "along c"}}}, "structure": {"cell": {"a": 3.667, "c": 11.009}, "sites": [["Ca", "2g", 0, 0, 0.3391], ["La", "1a", 0, 0, 0], ["Au", "1d", 0.5, 0.5, 0.5], ["Au", "2h", 0.5, 0.5, 0.1711]], "relaxed_in": "r²SCAN", "starting_structure": "a calculated one from the Alexandria database"}, "ground_state": {"method": "r²SCAN", "program": "dft", "energy_above_hull_meV_per_atom": 45, "magnetic_order": "none"}, "notes_on_the_results": {"notes": ["The parameters are for atoms at rest. Velocities are for the γ ray of 77.3 keV. The splitting has the sign of eQVzz, for the ground level's tabulated quadrupole moment Q of +547 mb (Stone, IAEA, INDC(NDS)-0833, 2021). A site's number counts its element's sites in the structure's order.", "At Au1 the isomer shift comes out as +6.38 mm/s.", "At Au1 the calculation gives a quadrupole splitting of 0.00 mm/s, from Vzz = +0.022 along c and η = 0 (a coarser mesh of k-points changes it by 0.06 mm/s), with Vzz in 10²¹ V/m². The mesh changes the quadrupole splitting by more than its size, so it isn't given as a value.", "At Au2 the isomer shift comes out as +6.74 mm/s.", "By Löwdin's projections in the DFT code, Au1's d orbitals hold 9.71 electrons, and dxy + dx²−y² − (dxz + dyz)/2 − dz² is 0.00, with z along the axis of Vzz; Au2's d orbitals hold 9.64 electrons, and dxy + dx²−y² − (dxz + dyz)/2 − dz² is 0.00, with z along the axis of Vzz. These counts move charge from anions to cations, so they compare only between sites with like neighbours, and to about 0.03 electron. A positive imbalance makes Vzz more positive, but uneven p orbitals, which aren't counted, often outweigh it.", "The isomer shift is against a source in Pt, from the density at the nucleus by a straight line that is fitted to the measured shifts of 12 sites. It misses those by nearly a fifth of their range, so the shift isn't given as a value.", "The remaining notes are on the crystal's structure and ground state.", "Another structure of this formula, one from Alexandria in space group Cmmm, lies 7 meV per atom below the crystal."]}, "run_times": {"this_property": ["r²SCAN single point with electric field gradients (6 atoms, 2,560 k-points): 50 s on 4 vCPUs (Intel Xeon).", "r²SCAN single point with electric field gradients on a coarser k-mesh as a check (6 atoms, 1,152 k-points): 30 s on 4 vCPUs (Intel Xeon).", "r²SCAN single point (6 atoms, 588 k-points): 33 s on 4 vCPUs (Intel Xeon).", "Together these used 7.5 vCPU-minutes."]}}